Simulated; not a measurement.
{"formula": "Cs3SrCd2F9", "space_group": "P-3m1", "property": "electric field gradients and quadrupole couplings", "method": {"name": "r²SCAN", "program": "dft", "known_error": "In our tests on 74 crystals, 83 quadrupole couplings of various elements lay typically 10% from the measured ones, and within 25% four times in five, though small ones can be far off."}, "notes": ["The gradients are for atoms at rest. Vzz is the tensor's principal value of largest size. A coupling is the size of eQVzz/h, for the isotope's tabulated quadrupole moment Q (Stone, IAEA, INDC(NDS)-0833, 2021). A site's number counts its element's sites in the structure's order.", "The remaining notes are on the crystal's structure and ground state.", "The gap of a halide in r²SCAN is typically 25 to 35% too narrow, by our tests."], "structure": {"cell": {"a": 6.453, "c": 7.926}, "sites": [["Cs", "1a", 0, 0, 0], ["Cs", "2d", "1/3", "2/3", 0.3266], ["Sr", "1b", 0, 0, 0.5], ["Cd", "2d", "1/3", "2/3", 0.8406], ["F", "3e", 0.5, 0, 0], ["F", "6i", 0.1724, 0.8276, 0.6762]], "relaxed_in": "r²SCAN", "starting_structure": "a calculated one from the Alexandria database"}, "values": {"sites": {"Cs1": {"Vzz_1e21_V_per_m2": 1.74, "asymmetry": 0.0, "Vzz_axis": "along c", "isotope": "133Cs", "quadrupole_coupling_size_MHz": 0.144, "highest_NQR_line_MHz": 0.031}, "Cs2": {"Vzz_1e21_V_per_m2": -0.55, "asymmetry": 0.0, "Vzz_axis": "along c", "isotope": "133Cs", "quadrupole_coupling_size_MHz": 0.046, "highest_NQR_line_MHz": 0.01}, "Sr": {"Vzz_1e21_V_per_m2": -0.98, "asymmetry": 0.0, "isotope": "87Sr", "quadrupole_coupling_size_MHz": 7.23, "highest_NQR_line_MHz": 1.2}, "Cd": {"Vzz_1e21_V_per_m2": 0.3, "asymmetry": 0.0}, "F1": {"Vzz_1e21_V_per_m2": 8.38, "asymmetry": 0.01}, "F2": {"Vzz_1e21_V_per_m2": 4.21, "asymmetry": 0.01}}}, "ground_state": {"method": "r²SCAN", "program": "dft", "energy_above_hull_meV_per_atom": 11, "magnetic_order": "none"}, "run_times": {"this_property": ["r²SCAN single point with electric field gradients (15 atoms, 144 k-points): 36 s on 4 vCPUs (Intel Xeon)."]}}